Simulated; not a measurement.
{"step": "SiCl* → Cl* + Si*", "face": "CoSi₂(110)", "about": "Part of a network of reactions for the thermal atomic layer deposition of CoSi2 on itself. The slab was cut from the crystal at rev-vdW-DF2's lattice (a = 5.349 Å), and is 7.6 Å thick, with its lowest 60% of atoms held and Co and Si outermost. In rev-vdW-DF2 its surface energy is 16% above that of the lowest face that was tried, (111), at chemical potentials midway between those of the film's equilibria with its two neighbouring solids. In rev-vdW-DF2's tests of this slab with Cl, CO and an adatom, a finer k-mesh than the energies' moved an energy of adsorption by up to 0.03 eV (1.8%), a wider cell (where the site was the same) by 0.02 eV (1.3%), and more held layers by 0.03 eV (1.8%), where the percentages are of those energies' mean size.", "method": "Plane-wave PAW DFT in our DFT code. rev-vdW-DF2 made the structures and vibrations, from starts that learned potentials proposed, and r²SCAN+rVV10, optB88-vdW and RPBE are single points on those structures. optB88-vdW is close kin to rev-vdW-DF2, so their agreement shows little, and RPBE has no dispersion, so it binds large fragments too weakly. A star marks what is adsorbed. Each fragment is alone in its cell on a clean face, where a film that grows is crowded and rough. Energies are electronic, with no zero-point energy unless they say so. The slab is Co30Si60, with its lowest 54 atoms held, in a cell of 1.21 nm² by 25 Å, with a dipole correction. Its k-mesh is 2×2 shifted for structures and 3×3 shifted for energies, which are extrapolated from a Gaussian smearing of 0.2 eV. Each energy had a search for lower electronic states. rev-vdW-DF2's also tested for a magnet, and the other methods have spin only where it found one. Wavenumbers are with the slab held still, so by the reduced mass the stretch of a bond to one of its atoms is too low, by up to about half where that atom is much the lighter. Reactants and products are each at their lowest found, and apart, from runs that aren't among those timed here. Atoms count as bonded within 1.22 times the sum of their covalent radii plus 0.1 Å, and hollows of different stacking aren't told apart.", "search": "The learned potential PET-MAD began 18 scans and 40 guesses with the bonds half made, and refined the lowest, which it also tried at 24 other places. Another learned potential climbed from 32 copies of the lowest tops. DFT tried 4 of the lowest paths, and a lower one may exist. Moves between sites and conformers are taken to be faster than the step. One calculator jumped between all these structures, which is the likely cause of any warning on its trajectory's energy.", "known_errors": ["Against 15 barriers of small molecules on Ru, Rh, Ir and NiAl, derived from measurements (three are those of functionals that match molecular beams, one of them RPBE), the mean absolute error was 0.41 eV (46% of the mean size) in rev-vdW-DF2, 0.50 (55%) in r²SCAN+rVV10, 0.35 (39%) in optB88-vdW and 0.16 (18%) in RPBE. On average rev-vdW-DF2 put the 7 from the gas 0.56 eV (77%) too low, the 5 splittings on the surface 0.29 eV (31%) too low and the 3 recombinations 0.28 eV (22%) too high. In rev-vdW-DF2, 29 differences between them of over 0.2 eV (0.87 on average) were 58% off, and 86% had the right sign. So rev-vdW-DF2 missed our pass mark (0.2 eV and 25%, with differences under 50% off and 85% right in sign). RPBE met it. Trends between faces are barely tested. No measured case had a halogen, a precursor or a large ligand, or was on Mo or a silicide.", "A random 162 steps were searched again on PET-MAD alone, about three times as hard and from another seed. In rev-vdW-DF2 its top was over 0.1 eV lower (about 14% of a typical barrier) in 24, and that much higher in 11. Only 10 of the lower ones were converged saddles that lead to the products, and those were at most 0.5 eV lower.", "As a test of the program alone, VASP made r²SCAN+rVV10 single points on the same structures for 1099 steps of smaller fragments without spin. Its barriers differed from our DFT code's by a mean 0.004 eV (0.6% of their mean size), and by at most 0.03."], "outcome": "The top is a saddle that was converged on DFT's forces, with a negative curvature along its mode. DFT relaxations from its two sides gave the structures before and after it. Those could stop at 0.05 eV/Å, so either may be a shelf and no true minimum.", "top_above_the_reactants_eV": {"rev-vdW-DF2": 0.95, "r²SCAN+rVV10": 1.23, "optB88-vdW": 0.86, "RPBE": 1.21, "range": "0.37 eV, 35% of their mean size (0.37 eV without RPBE)"}, "reaction_energy_eV": {"rev-vdW-DF2": 0.43, "r²SCAN+rVV10": 0.47, "optB88-vdW": 0.31, "RPBE": 0.6, "range": "0.29 eV, 64% of their mean size (0.16 eV without RPBE)", "signs": "agree"}, "rates": {"about": "By transition-state theory, at kT/h over the highest in free energy of the top and the two sides, with no tunnelling, diffusion or count of equivalent paths. Where two fragments meet, a constant is per site, and is to be multiplied by both coverages. The adsorbate's atoms vibrate harmonically on a rigid slab, with imaginary modes and those under 50 cm⁻¹ raised to that, which understates the entropy of what is loosely bound.", "°C": [200, 300, 400], "forward": {"rev-vdW-DF2_zero_point_change_to_the_top_eV": -0.03, "rev-vdW-DF2_prefactor_over_the_top_at_300_°C_per_s": "4.6e+12", "log10_rate_constant_per_s": {"rev-vdW-DF2": [2.8, 4.5, 5.8], "r²SCAN+rVV10": [-0.3, 2.0, 3.6], "optB88-vdW": [3.8, 5.4, 6.5], "RPBE": [0.0, 2.2, 3.8], "range": [4.1, 3.4, 2.9], "range_without_RPBE": [4.1, 3.4, 2.9]}}, "backward": {"rev-vdW-DF2_zero_point_change_to_the_top_eV": -0.02, "rev-vdW-DF2_prefactor_over_the_top_at_300_°C_per_s": "9.0e+12", "log10_rate_constant_per_s": {"rev-vdW-DF2": [7.6, 8.6, 9.2], "r²SCAN+rVV10": [5.0, 6.4, 7.4], "optB88-vdW": [7.4, 8.4, 9.1], "RPBE": [6.6, 7.8, 8.6], "range": [2.6, 2.2, 1.8], "range_without_RPBE": [2.6, 2.2, 1.8]}}}, "in_rev-vdW-DF2": {"apart": {"SiCl*": "Si to 2 Co and 4 Si", "Cl*": "Cl to 1 Co and 1 Si", "Si*": "Si to 2 Co and 2 Si"}, "along_the_path": {"before": {"eV_against_the_top_on_the_structures_mesh": -0.37, "parting_Si1–Cl2_Å": 2.21, "bonded": "Si to 1 Co and 2 Si; Cl to 1 Co"}, "top": {"eV_against_the_top_on_the_structures_mesh": 0.0, "parting_Si1–Cl2_Å": 2.77, "bonded": "Si to 1 Co and 2 Si; Cl to 1 Co and 1 Si"}, "after": {"eV_against_the_top_on_the_structures_mesh": -0.54, "parting_Si1–Cl2_Å": 5.0, "bonded": "Si to 2 Co and 4 Si; Cl to 1 Si"}}, "at_the_top": {"bonds_to_the_slab_Å": {"Si1–Co(s)": [2.44], "Si1–Si(s)": [2.52, 2.63], "Cl2–Co(s)": [2.31], "Cl2–Si(s)": [2.66]}, "bader_charge_e": -0.21, "bader_charges_e": {"Si1": 0.31, "Cl2": -0.52}, "work_function_eV": {"clean": 5.09, "with_it": 5.2}, "d_band_centre_of_the_bonded_atoms_when_clean_eV": -1.17, "largest_move_of_a_slab_atom_Å": 0.15, "wavenumbers_cm-1": "127i 83 90 153 228 251", "structure_Å": "Si1 0.00 0.00 1.67; Cl2 2.40 1.31 2.15; Co(s) 1.79 0.47 0.08; Si(s) -0.17 1.90 0.03; Si(s) 1.08 -1.75 0.03; Si(s) 2.30 2.76 -0.08"}}, "run_times": ["a search for a fragment's poses with the learned potential PET-MAD (92 atoms): 361 s on 16 vCPUs (Intel Xeon).", "a search for a step's saddles with the learned potential PET-MAD (92 atoms): 700 s on 16 vCPUs (Intel Xeon).", "rev-vdW-DF2 search for a saddle and its ends in our DFT code, with the learned potential PET-MAD choosing the steps, 2 runs (92 atoms): 299 to 1,157 s each on 16 vCPUs (AMD EPYC).", "rev-vdW-DF2 relaxation of a slab in our DFT code (90 atoms): 25 s on 16 vCPUs (AMD EPYC).", "rev-vdW-DF2 single point on a slab in our DFT code, with a search for lower electronic states, 3 runs (90 to 92 atoms): 59 to 470 s each on 16 vCPUs (AMD EPYC, Intel Xeon).", "r²SCAN+rVV10 single point on a slab in our DFT code, with a search for lower electronic states, 2 runs (90 to 92 atoms): 132 to 217 s each on 16 vCPUs (AMD EPYC, Intel Xeon).", "optB88-vdW single point on a slab in our DFT code, with a search for lower electronic states, 2 runs (90 to 92 atoms): 154 to 166 s each on 16 vCPUs (Intel Xeon).", "RPBE single point on a slab in our DFT code, with a search for lower electronic states, 2 runs (90 to 92 atoms): 38 to 42 s each on 16 vCPUs (AMD EPYC).", "searches for saddles and their ends with a learned potential, and not DFT (92 atoms): 14 s on one shared H100.", "rev-vdW-DF2 force constants of an adsorbate by finite differences in our DFT code (92 atoms): 226 s on 16 vCPUs (AMD EPYC)."]}